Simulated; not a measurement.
{"formula": "Sc3ZrCu2", "space_group": "P4mm", "property": "magnetic ground state among collinear orders", "method": {"name": "r²SCAN", "program": "dft", "known_error": "On metals with no moment on V to Ni or in an f shell in our tests, it told rightly whether a magnet has a net moment or is an antiferromagnet in 4 of 7, gave moments to 7 of 18 that have no magnetic order, and made weak magnets' moments several times too large. Its competing phases and elements may have used any of our builds. Put on one zero, their energies agreed within 0.13 meV per atom in nine of ten, but about one magnetic run in fifty ended in another state."}, "notes": ["The moments are spins alone, and a site's is that within a sphere whose radius is about 0.4 of its atom's shortest bond.", "A label such as Sc1 counts that element's sites, in the structure's order.", "The polarisation is averaged over about 0.1 eV.", "r²SCAN can give a metal moments that are too large, or that the real one lacks, and can choose the wrong order."], "caution": "Some of these results are doubtful; see the notes after them.", "structure": {"cell": {"a": 3.222, "c": 11.267}, "sites": [["Sc", "1a", 0, 0, 0], ["Sc", "1a", 0, 0, 0.2916], ["Sc", "1b", 0.5, 0.5, 0.5014], ["Zr", "1b", 0.5, 0.5, 0.7996], ["Cu", "1a", 0, 0, 0.6449], ["Cu", "1b", 0.5, 0.5, 0.1489]], "relaxed_in": "r²SCAN", "starting_structure": "a calculated one from the Open Quantum Materials Database"}, "values": {"magnetic_order": "ferromagnetic", "kind_of_order_is_decided_in_this_method": true, "net_moment_μB_per_formula_unit": 1.48, "magnetisation_T": 0.15, "site_moments_μB": {"Sc1": 0.05, "Sc2": 0.31, "Sc3": 0.34, "Zr": 0.07}, "spin_polarisation_at_fermi_level_percent": 32, "list_of_orders": [{"order": "parallel spins", "energy_meV_per_magnetic_atom": 0}, {"order": "spins opposed in none of the Sc2–Sc2 pairs at 3.22 Å and all of the Sc2–Sc3 pairs at 9.19 Å", "energy_meV_per_magnetic_atom": 4.0}, {"order": "spins opposed in half of the Sc2–Sc2 pairs at 3.22 Å and half of the Sc2–Sc3 pairs at 9.19 Å (0.2 μB on Sc)", "energy_meV_per_magnetic_atom": 14.7}]}, "ground_state": {"method": "r²SCAN", "program": "dft", "energy_above_hull_meV_per_atom": 79}, "notes_on_the_results": {"notes": ["By their coarse meshes of k-points, the list's energies can be several meV off.", "Another structure of this formula, one from Alexandria in space group P4/mmm, lies 49 meV per atom below the crystal.", "This is the lowest state found from eight collinear starts. The list's distances and energies, per magnetic atom, are from rougher runs with fewer k-points, on the structure relaxed from parallel spins. With the full k-points, and relaxed only where that promised a gain, the best other state lies 4.4 meV per magnetic atom higher. The list leaves out further states, from +22 up. The atoms that count as magnetic here are 2/3 of the Sc."]}}